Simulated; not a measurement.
{"formula": "Li3SbO4", "space_group": "P2/c", "property": "point defect", "of": {"defect": "Li vacancy", "site": ["Li", "2f", 0.5, 0.8891, 0.25]}, "method": {"name": "r²SCAN supercell at one k-point, searched from several starting structures in PBEsol, corrected for its size, and set against HSE06's band edges", "program": "VASP 6.6.1, with our DFT code for the band edges and the permittivity, and pydefect 0.10.1 for the correction", "known_error": "This sort of defect wasn't checked systematically, but donors' levels deeper than 0.1 eV were 0.4 eV from measured ones on average, and anion vacancies' 0.6 eV, and localised holes were up to 0.8 eV too deep; formation energies were 0.5 eV off for Schottky and Frenkel pairs, nearly all in halides, and a like calculation of neutral oxygen vacancies was 0.8 eV off."}, "notes": ["Charges from +1 to −1 were calculated, in a supercell of 96 atoms whose images lie 9.9 Å apart. There, at one mean-value k-point, away from Γ, VASP relaxed nine defect structures with PBEsol, and then, with r²SCAN, the best at each charge that the defect held. A relaxation stops, often at its first step in the second functional, once it is predicted to gain under 4 meV more in the first or 8 meV in the second, and that gain is counted. One that runs out of steps may have up to 50 meV left. The size correction (after Kumagai and Oba) uses a static permittivity of 11.6 to 14.1 by axis. Of three sites it is on the one that is lowest at a charge of −1, by 0.01 and 0.01 eV in PBEsol. Its other charges were started only there, and on another site its levels may differ.", "The remaining notes are on the crystal's structure and ground state.", "The gap in r²SCAN is typically 20 to 30% too narrow, by our tests."], "caution": "Some of these results are doubtful; see the notes after them.", "structure": {"cell": {"a": 5.113, "b": 6.079, "c": 5.113, "beta": 108.54}, "sites": [["Li", "2e", 0, 0.0709, 0.25], ["Li", "2e", 0, 0.6469, 0.25], ["Li", "2f", 0.5, 0.8891, 0.25], ["Sb", "2f", 0.5, 0.3555, 0.25], ["O", "4g", 0.255, 0.1386, 0.0227], ["O", "4g", 0.2762, 0.3977, 0.5061]], "relaxed_in": "r²SCAN", "starting_structure": "a measured one from the Crystallography Open Database"}, "values": {"host_band_gap_eV": 5.15, "stable_charges": [0, -1], "further_charges_may_be_stable": true, "transition_levels": [{"charges": "0/-1", "above_valence_band_eV": 1.67, "below_conduction_band_eV": 3.48, "kind": "hole localised at the defect"}], "formation_energy_with_fermi_level_at_valence_band_top_eV": {"0": 1.88, "-1": 3.55}, "formation_energy_with_fermi_level_in_mid_gap_eV": 0.98, "growth_for_these_energies": {"favours_the_defect": "most", "chemical_potentials_from_elements_at_0_K_eV": {"Li": -2.9}, "in_equilibrium_with": ["O₂ gas at 1000 K and 1 bar", "solid LiSbO₃ from the Materials Project"]}, "opposite_growth": {"chemical_potentials_from_elements_at_0_K_eV": {"Li": -1.76}, "in_equilibrium_with": ["elemental Sb", "solid Li₅SbO₅ from the Materials Project"], "adds_to_formation_energy_eV": 1.15}, "unpaired_electrons": {"0": 1, "-1": 0}, "capture_of_a_carrier": {"charge_before": 0, "captures": "electron", "zero_phonon_line_eV": 3.48, "relaxation_energy_eV": 1.39, "mean_phonon_energy_meV": 63, "huang_rhys_factor": 22.3, "classical_barrier_to_nonradiative_capture_eV": 0.78, "emission_peak_if_radiative_eV": 2.09, "emission_width_at_300_K_eV": 0.76}}, "ground_state": {"method": "r²SCAN", "program": "our DFT code", "energy_above_hull_meV_per_atom": 0, "magnetic_order": "none"}, "notes_on_the_results": {"notes": ["Aligned by the mean electrostatic potential, HSE06's valence-band top lies 0.82 eV below r²SCAN's, and its conduction-band bottom 0.29 eV above r²SCAN's, whose gap is 4.03 eV with the supercell's settings. These values leave out spin–orbit coupling, which hardly changes the ground state's gap. Unless it is said below, a deep level stays put while those edges move, so its depth changes by that edge's shift.", "At the level (0/−1) the hole is localised on a single O (one with 4 Li and 1 Sb neighbours). Its energy is taken from the orbital that it empties, in the distorted cell with that orbital filled, since r²SCAN would spread it out, and moves with the valence-band top from r²SCAN to HSE06. It isn't known whether the defect can turn positive, since no starting structure put a second hole into the first one's distortion.", "At a charge of −1, its 6 nearest O (at first 2.07 to 2.24 Å away) move about 0.1 Å outwards. At a charge of 0 the defect has the localised hole. 83% of its orbital is on one O. The O's bond to Sb, of 1.91 Å, lengthens by 0.10 Å, and its 4 bonds to Li, of 1.95 to 2.13 Å, lengthen by between 0.08 and 0.26 Å.", "At a charge of 0 the defect can capture an electron from the conduction-band bottom, which frees 3.48 eV. The atoms then move, by 2.1 amu^½ Å in mass-weighted distance, and give 1.39 eV to phonons, so the emission peaks at 2.09 eV. Of that relaxation, 0.42 eV is the correction for the cell's size, mostly for the ions' polarisation beyond it. The motion and its forces are only those within the cell. By the forces that set off that motion, the phonons' mean energy is 63 meV, and so the Huang–Rhys factor is 22. That makes the band 0.69 eV wide at half its height in the cold, and 0.76 eV at 300 K. The two states' parabolas cross 0.78 eV up, which is the classical barrier to capture without light. Any error in HSE06's gap passes into these energies. Stiff modes rule the phonons' mean energy, so the Huang–Rhys factor is a lower bound. The electron is taken from its band's edge, though by this method it first traps itself in this crystal, by 0.50 eV, which would lower the zero-phonon line by as much. In our tests in GaN, this method's emission peaks were 0.15 to 0.9 eV too low.", "By this method a hole also traps itself in the perfect crystal, by 0.93 eV, so no more than the rest of its depth binds it to the defect.", "With the Fermi level at the valence-band top, the formation energy is 2.91 eV at a charge of +1. By these runs that charge is never stable, and in a larger cell the defect may not keep it.", "O₂ is taken as no richer than at 1000 K and 1 bar, and all else is at 0 K. With the Fermi level less than 1.60 eV below the conduction-band bottom its energy is below zero, so it would form until it had pushed the Fermi level back.", "HSE06 often makes so wide a gap too narrow, by a few tenths of an eV or, in the widest, by over 2 eV, so levels may lie further from one edge or both than is given, and one just inside the true gap may be missed. The edges' error also passes into the formation energies of charged states, and of those with a shallow or localised carrier."]}, "run_times": {"this_property": ["Our DFT code, r²SCAN single point (16 atoms, 60 k-points): 8 s on 4 vCPUs (Intel Xeon 6975P-C).", "Our DFT code, HSE06 single point with band energies (16 atoms, 45 k-points, bands at 2 k-points): 59 s on 16 vCPUs (Intel Xeon).", "Our DFT code, r²SCAN single point with band energies (16 atoms, 126 k-points, bands at 4 k-points): 13 s on 4 vCPUs (Intel Xeon 6975P-C).", "Our DFT code, r²SCAN DFPT Γ-point phonons, permittivity and Born charges with their ground state (16 atoms, 60 k-points, further k-points of its own for the field's response): 26 s on 16 vCPUs (AMD EPYC).", "pydefect, finite-size charge corrections, 17 runs: 2 to 5 s each on 4 vCPUs, summing to 49 s.", "Its runs, timed or not, include those on the perfect crystal, and any on an element, but not those behind its hull of competing phases."]}}